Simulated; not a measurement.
{"formula": "IrSiS", "space_group": "P2_1/c", "property": "point defect", "of": {"defect": "Br on S's site"}, "method": {"name": "DD-RSH-CAM supercell at one k-point, with the atoms held where r²SCAN left them after a search in PBEsol, and corrected for its size", "program": "VASP 6.6.1, with our DFT code for the band gap and the permittivities, and pydefect 0.10.1 for the correction", "known_error": "Seventeen donors' levels were 0.19 eV from measured ones on average, but the six deeper than 0.1 eV were 0.4 off and the worst 1.7."}, "notes": ["Charges from +1 to −1 were calculated, in a supercell of 72 atoms whose images lie 11.2 Å apart. There, at one mean-value k-point, away from Γ, VASP relaxed ten defect structures with PBEsol, and then, with r²SCAN, the best at each charge that the defect held. A relaxation stops, often at its first step in the second functional, once it is predicted to gain under 4 meV more in the first or 8 meV in the second, and that gain is counted. One that runs out of steps may have up to 50 meV left. The size correction (after Kumagai and Oba) uses a static permittivity of 15.9 to 17.2 by axis.", "Only the nearest neighbours are listed, so longer bonds may be left out.", "A shallow level's depth isn't the hybrid's own, since the model takes its mass and permittivity from the study in r²SCAN.", "The remaining notes are on the crystal's structure and ground state.", "The gap in r²SCAN is typically 20 to 30% too narrow, by our tests."], "caution": "Some of these results are doubtful; see the notes after them.", "values": {"host_band_gap_eV": 1.62, "stable_charges": [1, 0], "further_charges_may_be_stable": true, "transition_levels": [{"charges": "+1/0", "above_valence_band_eV": 1.59, "below_conduction_band_eV": 0.04, "kind": "shallow donor"}]}, "structure": {"cell": {"a": 5.861, "b": 5.896, "c": 5.954, "beta": 111.6}, "sites": [["Ir", "4e", 0.2283, 0.005, 0.2079], ["Si", "4e", 0.1606, 0.1304, 0.8164], ["S", "4e", 0.3392, 0.6126, 0.1355]], "relaxed_in": "r²SCAN", "starting_structure": "a guess, made by putting other elements into another crystal's structure, and relaxing or resizing it with learned potentials"}, "ground_state": {"method": "r²SCAN", "program": "our DFT code", "energy_above_hull_meV_per_atom": 0, "magnetic_order": "none"}, "notes_on_the_results": {"notes": ["VASP then ran DD-RSH-CAM on two of the defect's structures and on the perfect cell, with the atoms held. Those are the states that were stable in r²SCAN or might become so, and the hybrid hasn't tested any other charge. The valence-band top is the perfect cell's highest level, moved by r²SCAN's step from its k-point to the true top, and the gap of 1.6 eV is DD-RSH-CAM's by our DFT code. These values leave out spin–orbit coupling, which narrows the ground state's gap by 0.08 eV. DD-RSH-CAM's share of exact exchange falls from 100% at short range to 8% at long range, which is the inverse of the crystal's electronic permittivity, and is half way between at 0.3 Å. Where a band edge is made of d levels whose shell isn't full, DD-RSH-CAM's gap can be far too wide: by 1 to 3 eV in the monoxides from MnO to NiO (Liu et al., 2020, J. Phys.: Condens. Matter 32, 015502). In our tests it is 0.7 eV too wide in TiO₂, whose shell is empty, and in LiCoO₂, whose cobalt has no moment, it is 6.5 eV where HSE06 gives 4.2.", "As the Fermi level rises through the gap, the defect's charge goes from +1 to 0. (+1/0) is shallow: no deeper state of its electron was found, and a hydrogen-like model with a calculated band mass of 0.71 free-electron masses binds it by roughly 0.035 eV. No negative state was found to be stable in the gap.", "Counting from the valence-band top, the study from r²SCAN's energies, in HSE06's gap of 1.8 eV, has (+1/0) shallow, about 0.035 eV from the conduction-band bottom by a hydrogen-like model.", "At a charge of +1, it has 1 Si at 2.47 Å and 3 Ir at 2.55 to 2.60 Å, where S had 1 Si at 2.27 Å and 3 Ir at 2.44 to 2.48 Å.", "In DD-RSH-CAM some of the charge is in a band at a charge of 0, so that state is left out.", "This method can miss carriers that trap themselves on low-spin Co in its oxides, so it may miss one on Ir here, and a shallow level may in truth be deep. At a charge of −1 the extra electrons spread widely from each of the search's usual starting structures that settled in PBEsol, whose conduction band lies too low. So four distorted starting structures were relaxed again at a k-point where that band lies 0.29 eV higher. The lowest structure that kept those electrons localised gave no such state back at the usual k-point, with its atoms held. A DX centre isn't ruled out.", "These further numbers aren't settled. A state at a charge of 0 isn't counted, since some of the charge is in a band. If it is counted, then by DD-RSH-CAM's own states, at +1 and 0, (+1/0) lies 0.13 eV below the conduction-band bottom. The energy of so spread an electron depends on the cell. At its one k-point, the perfect crystal's lowest empty level lies 0.18 eV above the conduction-band bottom, and the electron gains up to 0.14 eV by exchange with itself."]}, "run_times": {"this_property": ["Our DFT code, r²SCAN DFPT permittivity and Born charges with their ground state (12 atoms, 128 k-points, further k-points of its own for the field's response): 67 s on 16 vCPUs (AMD EPYC).", "Our DFT code, RPA@r²SCAN dielectric matrix at one q-point with its ground state (12 atoms, 4 k-points, 798 empty bands, 150 eV screening cutoff): 12 s on 16 vCPUs (Intel Xeon).", "Our DFT code, DD-RSH-CAM single point (12 atoms, 80 k-points): 74 s on 16 vCPUs (Intel Xeon).", "Our DFT code, DD-RSH-CAM's screened stand-in single point with band energies (12 atoms, 80 k-points, bands at 7 k-points): 2.5 min on 16 vCPUs (Intel Xeon).", "Our DFT code, r²SCAN single point (12 atoms, 48 k-points): 5 s on 4 vCPUs (AMD EPYC).", "Our DFT code, HSE06 single point with band energies (12 atoms, 80 k-points, bands at 7 k-points): 2.7 min on 16 vCPUs (Intel Xeon).", "Our DFT code, r²SCAN single point with band energies (12 atoms, 96 k-points, bands at 4 k-points): 16 s on 4 vCPUs (Intel Xeon).", "Our DFT code, r²SCAN DFPT Γ-point phonons, permittivity and Born charges with their ground state (12 atoms, 128 k-points, further k-points of its own for the field's response): 1.7 min on 16 vCPUs (AMD EPYC).", "pydefect, finite-size charge corrections, 11 runs: 2 to 5 s each on 4 vCPUs, summing to 29 s.", "Its runs, timed or not, include those on the perfect crystal, and the semilocal search for the defect's structures."]}}